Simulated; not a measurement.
{"series": "Guests put into the same voids of amorphous Fe₄₀Ni₄₀B₂₀", "what_changes": "the guest", "about": "These values are gathered from the members' own records, and the series may have further members that aren't given here. A pair of members is compared in the methods that have both. The methods disagree on it if two put it in opposite orders, each by more than any stated margin, and it's otherwise too close to tell if one is within that margin. Signs are counted likewise. A percentage is null where the mean size is within the margin. Agreement between methods doesn't show that they're right.", "quantities": [{"quantity": "the mean solution energy of an extra atom that was put into a void, against its element, in eV", "methods_and_checks": ["Plane-wave PAW DFT, on paths that a learned potential proposed, in cells of 100 to 120 atoms that learned potentials quenched. The other methods are single points on them, and PBEsol's and RPBE's are scaled to their own volumes. This missed its check. In 16 scored cases in Pd–Cu–Si and Fe–Ni–B glasses, the main method's mean barrier was on average 58% from the measured activation energy of diffusion (as tabulated by Faupel et al., Rev. Mod. Phys., 2003), and too low in all, where our mark was 25%. So these single hops' barriers and rates shouldn't be taken for those of long-range diffusion. Changes between guests in one glass were off by a mean of 0.84 eV, or 95% of their measured size, and 29 of the 45 over 0.3 eV had the right sign. No solution energy was checked. Sites differ, so in nitrides and carbides a case's mean solution energy has a standard error of about 0.24 eV (34% of its typical size), and its mean barrier one of 0.23 eV (18%). In other hosts those are 0.16 eV (26%) and 0.18 eV (16%)."], "members": [{"member": "Be"}, {"member": "Si"}, {"member": "P"}, {"member": "Ti"}, {"member": "Fe"}, {"member": "Ni"}, {"member": "Cu"}, {"member": "Au"}]}, {"quantity": "the mean barrier of the lowest single hop that was found from where it came to rest, in eV", "methods_and_checks": ["Plane-wave PAW DFT, on paths that a learned potential proposed, in cells of 100 to 120 atoms that learned potentials quenched. The other methods are single points on them, and PBEsol's and RPBE's are scaled to their own volumes. This missed its check. In 16 scored cases in Pd–Cu–Si and Fe–Ni–B glasses, the main method's mean barrier was on average 58% from the measured activation energy of diffusion (as tabulated by Faupel et al., Rev. Mod. Phys., 2003), and too low in all, where our mark was 25%. So these single hops' barriers and rates shouldn't be taken for those of long-range diffusion. Changes between guests in one glass were off by a mean of 0.84 eV, or 95% of their measured size, and 29 of the 45 over 0.3 eV had the right sign. No solution energy was checked. Sites differ, so in nitrides and carbides a case's mean solution energy has a standard error of about 0.24 eV (34% of its typical size), and its mean barrier one of 0.23 eV (18%). In other hosts those are 0.16 eV (26%) and 0.18 eV (16%)."]}, {"quantity": "the mean energy at that hop's top, against the guest's element, in eV", "methods_and_checks": ["Plane-wave PAW DFT, on paths that a learned potential proposed, in cells of 100 to 120 atoms that learned potentials quenched. The other methods are single points on them, and PBEsol's and RPBE's are scaled to their own volumes. This missed its check. In 16 scored cases in Pd–Cu–Si and Fe–Ni–B glasses, the main method's mean barrier was on average 58% from the measured activation energy of diffusion (as tabulated by Faupel et al., Rev. Mod. Phys., 2003), and too low in all, where our mark was 25%. So these single hops' barriers and rates shouldn't be taken for those of long-range diffusion. Changes between guests in one glass were off by a mean of 0.84 eV, or 95% of their measured size, and 29 of the 45 over 0.3 eV had the right sign. No solution energy was checked. Sites differ, so in nitrides and carbides a case's mean solution energy has a standard error of about 0.24 eV (34% of its typical size), and its mean barrier one of 0.23 eV (18%). In other hosts those are 0.16 eV (26%) and 0.18 eV (16%)."]}]}